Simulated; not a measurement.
{"formula": "BaMg5As4", "space_group": "P-3m1", "property": "shifts of the vibrations at Γ with pressure", "method": {"name": "harmonic modes at Γ, from force constants by perturbation theory in r²SCAN, in cells with 2% less and more volume, with the shape and atoms relaxed", "program": "The DFT code, with our own scripts for the modes and their slopes", "known_error": "In our tests on 14 insulators without moments, half of 62 measured slopes, all under 10 cm⁻¹ per GPa, were met within 0.4, and nine in ten within 1.1."}, "notes": ["A Grüneisen parameter is −d ln ν/d ln V, and a slope is that times the frequency over the bulk modulus, both at zero pressure and 0 K.", "In our tests, two codes' Grüneisen parameters differed by up to 0.15 for lines above 170 cm⁻¹, and mostly by up to 0.4 for those from 90 to 150, and none under 90 was compared. For a line near 90 cm⁻¹ that pressure softens fast, they were −5.9 and −4.4.", "Polar modes are taken at their transverse frequencies.", "The remaining notes are on the crystal's structure and ground state.", "The gap in r²SCAN is typically 20 to 30% too narrow, by our tests."], "values": {"highest_mode_slope_cm-1_per_GPa": 4.7, "highest_mode_gruneisen_parameter": 0.87, "least_gruneisen_parameter_of_modes_from_50_cm-1": 0.87, "modes": [{"frequency_cm-1": 60, "symmetry": "Eg", "allowed_in": "Raman", "gruneisen_parameter": 2.7, "slope_cm-1_per_GPa": 3.0, "kinetic_energy_and_motion": "As 77%, Mg 23%"}, {"frequency_cm-1": 65, "symmetry": "Eu", "allowed_in": "infrared", "gruneisen_parameter": 1.6, "slope_cm-1_per_GPa": 2.0, "kinetic_energy_and_motion": "Ba 45%, As 31%, Mg 24%"}, {"frequency_cm-1": 101, "symmetry": "Eu", "allowed_in": "infrared", "gruneisen_parameter": 2.5, "slope_cm-1_per_GPa": 4.6, "kinetic_energy_and_motion": "As 39%, Mg 32%, Ba 29%"}, {"frequency_cm-1": 103, "symmetry": "A1g", "allowed_in": "Raman", "gruneisen_parameter": 1.4, "slope_cm-1_per_GPa": 2.6, "kinetic_energy_and_motion": "As 77%, Mg 23%"}, {"frequency_cm-1": 107, "symmetry": "Eg", "allowed_in": "Raman", "gruneisen_parameter": 1.1, "slope_cm-1_per_GPa": 2.1, "kinetic_energy_and_motion": "As 86%"}, {"frequency_cm-1": 107, "symmetry": "A2u", "allowed_in": "infrared", "gruneisen_parameter": 1.5, "slope_cm-1_per_GPa": 3.0, "kinetic_energy_and_motion": "Ba 57%, As 41%"}, {"frequency_cm-1": 127, "symmetry": "Eu", "allowed_in": "infrared", "gruneisen_parameter": 4.0, "slope_cm-1_per_GPa": 9.4, "kinetic_energy_and_motion": "Mg 59%, As 40%; stretches Mg–As"}, {"frequency_cm-1": 154, "symmetry": "A2u", "allowed_in": "infrared", "gruneisen_parameter": 1.6, "slope_cm-1_per_GPa": 4.7, "kinetic_energy_and_motion": "As 72%, Mg 20%"}, {"frequency_cm-1": 167, "symmetry": "A1g", "allowed_in": "Raman", "gruneisen_parameter": 1.0, "slope_cm-1_per_GPa": 3.2, "kinetic_energy_and_motion": "As 99%"}, {"frequency_cm-1": 202, "symmetry": "A2u", "allowed_in": "infrared", "gruneisen_parameter": 1.28, "slope_cm-1_per_GPa": 4.8, "kinetic_energy_and_motion": "Mg 71%, As 23%; stretches Mg–As"}, {"frequency_cm-1": 245, "symmetry": "A1g", "allowed_in": "Raman", "gruneisen_parameter": 1.3, "slope_cm-1_per_GPa": 5.9, "kinetic_energy_and_motion": "Mg 98%; stretches Mg–As"}, {"frequency_cm-1": 253, "symmetry": "Eg", "allowed_in": "Raman", "gruneisen_parameter": 1.44, "slope_cm-1_per_GPa": 6.8, "kinetic_energy_and_motion": "Mg 78%, As 22%; stretches Mg–As"}, {"frequency_cm-1": 254, "symmetry": "Eu", "allowed_in": "infrared", "gruneisen_parameter": 1.39, "slope_cm-1_per_GPa": 6.6, "kinetic_energy_and_motion": "Mg 78%, As 22%; stretches Mg–As"}, {"frequency_cm-1": 260, "symmetry": "A2u", "allowed_in": "infrared", "gruneisen_parameter": 1.2, "slope_cm-1_per_GPa": 5.8, "kinetic_energy_and_motion": "Mg 94%; stretches Mg–As"}, {"frequency_cm-1": 275, "symmetry": "Eu", "allowed_in": "infrared", "gruneisen_parameter": 1.39, "slope_cm-1_per_GPa": 7.1, "kinetic_energy_and_motion": "Mg 86%; stretches Mg–As"}, {"frequency_cm-1": 275, "symmetry": "Eg", "allowed_in": "Raman", "gruneisen_parameter": 1.4, "slope_cm-1_per_GPa": 7.2, "kinetic_energy_and_motion": "Mg 84%, As 16%; stretches Mg–As"}, {"frequency_cm-1": 277, "symmetry": "A2u", "allowed_in": "infrared", "gruneisen_parameter": 0.87, "slope_cm-1_per_GPa": 4.5, "kinetic_energy_and_motion": "Mg 92%; stretches Mg–As"}, {"frequency_cm-1": 291, "symmetry": "A1g", "allowed_in": "Raman", "gruneisen_parameter": 0.87, "slope_cm-1_per_GPa": 4.7, "kinetic_energy_and_motion": "Mg 78%, As 22%; stretches Mg–As"}], "bulk_modulus_GPa": 54, "percent_change_of_axes_for_1_percent_of_volume": {"a": 0.32, "c": 0.36}}, "structure": {"cell": {"a": 4.373, "c": 14.499}, "sites": [["Ba", "1a", 0, 0, 0], ["Mg", "1b", 0, 0, 0.5], ["Mg", "2d", "1/3", "2/3", 0.2051], ["Mg", "2d", "1/3", "2/3", 0.6627], ["As", "2d", "1/3", "2/3", 0.3931], ["As", "2d", "1/3", "2/3", 0.8507]], "relaxed_in": "r²SCAN", "starting_structure": "a calculated one, made by putting other elements into a structure from the Materials Project or the Crystallography Open Database and relaxing it with the learned potential PET-OMat"}, "ground_state": {"method": "r²SCAN", "program": "dft", "energy_above_hull_meV_per_atom": 27, "magnetic_order": "none"}, "notes_on_the_results": {"notes": ["A separate calculation of its harmonic spectrum, by frozen waves, found no imaginary mode at its own wavevectors."]}, "run_times": {"this_property": ["r²SCAN relaxation in a fixed cell, 5 runs (10 atoms, 225 k-points): from 6 s (1 step) to 17 s (4 steps) on 16 vCPUs (AMD EPYC), summing to 48 s.", "r²SCAN DFPT Γ-point phonons with their ground state, 3 runs (10 atoms, 72 k-points): 19 to 29 s each on 16 vCPUs (Intel Xeon), summing to 76 s.", "Together these used 33 vCPU-minutes."]}}